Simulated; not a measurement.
{"formula": "Sr2TiO(PO4)2", "space_group": "Cc", "property": "elastic stiffness", "method": {"name": "r²SCAN, from the stresses under strains of about 1% with the atoms relaxed, at 0 K", "program": "dft", "known_error": "In our tests of r²SCAN on semiconductors and insulators without moments, the bulk modulus was typically 6% from the measured one (167 crystals), and the shear modulus 4%, mostly too high (57)."}, "notes": ["The constants are the independent ones, in Voigt's notation, with x along a and y in the plane of a and b.", "The first three moduli are a polycrystal's, as Hill's means of Reuss's and Voigt's bounds, and they give the sound speeds and the Debye temperature. The hydrostatic bulk modulus is a single crystal's, in the limit of zero pressure. The minimum conductivity is Cahill's estimate of what vibrations alone would carry in the same solid fully disordered, at high temperature, and isn't the crystal's.", "An elastically stable crystal can still have unstable vibrations.", "The remaining notes are on the crystal's structure and ground state.", "In a wide-gap oxide of Ti, V, Nb, Ta, Mo or W, the gap in r²SCAN is typically 0 to 15% below the measured edge of absorption, by our tests."], "values": {"bulk_modulus_GPa": 106, "shear_modulus_GPa": 56.7, "young_modulus_GPa": 144, "poisson_ratio": 0.27, "elastically_stable": true, "elastic_constants_GPa": {"C11": 202, "C12": 60.8, "C13": 77.0, "C22": 233, "C23": 65.6, "C33": 135, "C44": 62.9, "C55": 76.8, "C66": 38.6, "C15": -19.3, "C25": 3.6, "C35": 6.9, "C46": 0.6}, "density_g_per_cm3": 4.18, "hydrostatic_bulk_modulus_GPa": 104, "bulk_modulus_bounds_GPa": [104, 109], "shear_modulus_bounds_GPa": [53.3, 60.1], "universal_anisotropy_index": 0.67, "bulk_over_shear_modulus": 1.87, "young_moduli_along_x_y_z_GPa": [148, 198, 95.5], "linear_compressibilities_along_x_y_z_per_TPa": [2.4, 2.28, 4.92], "longitudinal_sound_speed_km_per_s": 6.6, "transverse_sound_speed_km_per_s": 3.68, "mean_sound_speed_km_per_s": 4.1, "debye_temperature_K": 531, "minimum_lattice_thermal_conductivity_W_per_m_K": 1.5}, "structure": {"cell": {"a": 7.376, "b": 15.866, "c": 6.767, "beta": 120.54}, "sites": [["Sr", "4a", -0.0018, 0.0444, -0.0021], ["Sr", "4a", 0, 0.3758, 0.5], ["Ti", "4a", 0.2342, 0.2474, 0.2357], ["P", "4a", -0.0007, 0.1626, 0.5003], ["P", "4a", -0.0006, 0.4236, 0.0001], ["O", "4a", 0.0017, 0.2075, 0.0037], ["O", "4a", 0.11, 0.1068, 0.7135], ["O", "4a", 0.1219, 0.3643, 0.214], ["O", "4a", 0.1563, 0.2224, 0.4769], ["O", "4a", 0.1628, 0.4769, 0.9858], ["O", "4a", 0.3371, 0.0233, 0.5168], ["O", "4a", 0.3433, 0.2771, 0.0221], ["O", "4a", 0.3774, 0.1349, 0.2853], ["O", "4a", 0.3889, 0.3935, 0.7876]], "relaxed_in": "r²SCAN", "starting_structure": "a calculated one from the Materials Project"}, "ground_state": {"method": "r²SCAN", "program": "dft", "energy_above_hull_meV_per_atom": 0, "magnetic_order": "none"}, "run_times": {"this_property": ["r²SCAN relaxation in a fixed cell for the elastic constants, 9 runs (28 atoms, 60 k-points): from 14 s (1 step) to 63 s (7 steps) on 16 vCPUs (AMD EPYC), summing to 6.1 min."]}}